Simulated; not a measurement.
{"formula": "Bi2MnScO6", "space_group": "C2/c", "property": "electric field gradients and quadrupole couplings", "method": {"name": "r²SCAN+U (U = 1.7 eV on Mn)", "program": "dft", "known_error": "In our tests on 74 crystals, none a known magnet or with a U, 83 quadrupole couplings lay typically 10% from the measured ones, but small ones can be far off, and in four salts with nearly degenerate d orbitals Fe's Mössbauer splittings were mostly 1.6 to 3 times too large."}, "notes": ["The gradients are for atoms at rest. Vzz is the tensor's principal value of largest size. A coupling is the size of eQVzz/h, for the isotope's tabulated quadrupole moment Q (Stone, IAEA, INDC(NDS)-0833, 2021, and for Bi arXiv:2503.19488). A site's number counts its element's sites in the structure's order. The gradients are calculated with harder PAW data than usual, which can change the gradients at elements other than Bi by about a tenth.", "Spin–orbit coupling is left out, which can move the gradients at and beside Bi. In our tests it moved some heavy elements' by next to nothing, and Bi's in Bi₂Se₃ by over half.", "The gradients are those of the magnetic state, whose order, uneven filling of the orbitals or slight distortion can give a site a gradient or an asymmetry that the structure's symmetry forbids. Where it makes a site's atoms differ, the largest is given. An NQR line leaves out the hyperfine field of that order, which would split it.", "The remaining notes are on the crystal's structure and ground state.", "In our tests on oxides, the gap in r²SCAN with a U missed measured ones by 0.5 eV on average, and was about as often too wide as too narrow.", "r²SCAN+U can choose the wrong magnetic order, or give one to a crystal that really has none."], "caution": "Some of these results are doubtful; see the notes after them.", "structure": {"cell": {"a": 9.613, "b": 5.8, "c": 9.829, "beta": 107.38}, "sites": [["Bi", "8f", 0.1349, 0.213, 0.6241], ["Mn", "4c", 0.25, 0.25, 0], ["Sc", "4e", 0, 0.2213, 0.25], ["O", "8f", 0.094, 0.1651, 0.0846], ["O", "8f", 0.1516, 0.065, 0.8379], ["O", "8f", 0.1565, 0.4241, 0.3792]], "relaxed_in": "r²SCAN+U (U = 1.7 eV on Mn)", "starting_structure": "a calculated one from the Materials Project"}, "values": {"sites": {"Bi": {"Vzz_1e21_V_per_m2": -45.4, "asymmetry": 0.42, "Vzz_axis": "at 38° to its shortest bond (to O)", "isotope": "209Bi", "quadrupole_coupling_size_MHz": 463, "highest_NQR_line_MHz": 76.1}, "Mn": {"Vzz_1e21_V_per_m2": -2.19, "asymmetry": 0.45, "isotope": "55Mn", "quadrupole_coupling_size_MHz": 17.5, "highest_NQR_line_MHz": 5.05}, "Sc": {"Vzz_1e21_V_per_m2": -3.16, "asymmetry": 0.74, "isotope": "45Sc", "quadrupole_coupling_size_MHz": 16.8, "highest_NQR_line_MHz": 3.4}, "O1": {"Vzz_1e21_V_per_m2": -4.55, "asymmetry": 0.82, "isotope": "17O", "quadrupole_coupling_size_MHz": 2.82, "highest_NQR_line_MHz": 0.767}, "O2": {"Vzz_1e21_V_per_m2": 4.39, "asymmetry": 0.68, "isotope": "17O", "quadrupole_coupling_size_MHz": 2.72, "highest_NQR_line_MHz": 0.759}, "O3": {"Vzz_1e21_V_per_m2": 5.16, "asymmetry": 0.28, "isotope": "17O", "quadrupole_coupling_size_MHz": 3.2, "highest_NQR_line_MHz": 0.944}}}, "ground_state": {"method": "r²SCAN+U", "program": "dft", "energy_above_hull_meV_per_atom": 33, "magnetic_order": "antiferromagnetic", "kind_of_order_is_decided_in_this_method": false}, "notes_on_the_results": {"notes": ["By Löwdin's projections, Bi's p orbital along the axis of Vzz holds 0.64 electrons, and the two across it 0.52 each on average. These counts move charge from anions to cations, so they compare only between sites with like neighbours, and to about 0.03 electron. In our tests an imbalance of under 0.2 electron followed the gradient poorly.", "Where the asymmetry is near 1, Vzz's sign and axis say little.", "The remaining notes are on the crystal's structure and ground state.", "The magnetic order is undecided, since the lowest states are too close to rank with confidence.", "The gap depends on the order: in r²SCAN+U and on the same k-points, another state, with a net moment of 4.0 μB per formula unit, has a gap that is 0.12 eV narrower.", "The electrons with a U may settle in several states, and this is the lowest that a search found in this cell."]}, "run_times": {"this_property": ["r²SCAN+U single point with electric field gradients (40 atoms, 96 k-points, spin-polarised, 800 eV cutoff): 27 min on 16 vCPUs (AMD EPYC).", "r²SCAN+U single point (40 atoms, 96 k-points, spin-polarised): 2.7 min on 16 vCPUs (AMD EPYC).", "Together these used 7.8 vCPU-hours."]}}